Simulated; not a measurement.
{"formula": "SrRh2P2", "space_group": "I4/mmm", "property": "core-level shift in X-ray photoemission", "of": {"line": "P 2p", "reference": "CoP, in space group 62"}, "method": {"name": "r²SCAN without spin–orbit coupling, with a core electron lifted to the Fermi level on one atom in a supercell of 45 atoms, and the valence electrons relaxed (ΔSCF). Our own script subtracts the reference crystal's result", "program": "VASP 6.6.1", "known_error": "In our tests on 43 lines of metals it missed the measured shifts by 0.3 eV on average, and Pd's and Pt's in intermetallics were about 0.6 too high."}, "notes": ["A positive shift is a higher binding energy than the reference's. The initial-state part is from the level's depth in the ground state, and the screening part is positive where the hole is screened less well than in the reference. Satellites, vibrations and surfaces are left out.", "The level's depth is from the crystal's own cell, and the screening part from two runs of the supercell with the same settings, with the hole and without. There the hole's atom is a species of its own, and the others may have softer PAW files.", "The reference was calculated at its measured structure.", "The remaining notes are on the crystal's structure and ground state.", "A real form can lie above another if it is made at high pressure or temperature. DFT can also misrank two forms, as r²SCAN puts rutile above anatase, and hcp Co above bcc."], "values": {"binding_energy_from_the_fermi_level_eV": 129.1, "binding_energy_shift_eV": -0.4, "initial_state_part_eV": -0.34, "screening_part_eV": -0.06, "counted_from": "the Fermi level", "reference_counted_from": "the Fermi level"}, "structure": {"cell": {"a": 3.927, "c": 11.966}, "sites": [["Sr", "2a", 0, 0, 0], ["Rh", "4d", 0, 0.5, 0.25], ["P", "4e", 0, 0, 0.3574]], "relaxed_in": "r²SCAN", "starting_structure": "a calculated one from the Materials Project"}, "ground_state": {"method": "r²SCAN", "program": "our DFT code", "energy_above_hull_meV_per_atom": 50, "magnetic_order": "none"}, "notes_on_the_results": {"notes": ["The remaining notes are on the crystal's structure and ground state.", "The crystal lies 50 meV per atom above another structure of this formula, one built by analogy with a form of SrIr₂P₂, in space group P3_221."]}, "run_times": {"this_property": ["VASP, r²SCAN ground state with its core levels, 2 runs: 48 s (5 atoms, 972 k-points) and 2.0 min (8 atoms, 924 k-points) on 16 vCPUs.", "VASP, r²SCAN ΔSCF core-level binding energy from a ground state and a core-hole run, 2 runs (3×3×3 k-mesh): 14 min (45 atoms) and 20 min (64 atoms) on 16 vCPUs.", "Together these used 9.8 vCPU-hours.", "Its runs, timed or not, include those on its reference."]}}